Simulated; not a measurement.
{"formula": "BaNiN", "space_group": "P4/mmm", "property": "Bader charges", "method": {"name": "r²SCAN, with Bader's analysis of the density", "program": "our DFT code", "known_error": "In our tests on over 100 crystals, our DFT code's and VASP's mean charges of an element differed by 0.01 e in the median, and by about 0.3 e at most, in perchlorates, where our DFT code's match a calculation with all the electrons."}, "notes": ["A Bader charge is not an oxidation state: in a salt it's usually smaller, and in an alloy it also counts how the atoms share the space.", "Our own script averages the atoms' charges, and gives any maximum of the density on a bond between two like atoms of a non-metal or metalloid to those atoms.", "Electrons between the atoms, as in an electride, count as an atom's unless the density has a maximum there."], "values": {"mean_charges_e": {"Ba": 1.3, "Ni": 0.09, "N": -1.38}, "mean_basin_volumes_Å3": {"Ba": 25.2, "Ni": 19.1, "N": 14.1}}, "structure": {"cell": {"a": 4.095, "c": 3.486}, "sites": [["Ba", "1a", 0, 0, 0], ["Ni", "1d", 0.5, 0.5, 0.5], ["N", "1c", 0.5, 0.5, 0]], "relaxed_in": "r²SCAN", "starting_structure": "a calculated one from the Alexandria database"}, "ground_state": {"method": "r²SCAN", "program": "our DFT code", "energy_above_hull_meV_per_atom": 12, "magnetic_order": "none"}, "notes_on_the_results": {"notes": ["The remaining notes are on the crystal's structure and ground state.", "The crystal lies 12 meV per atom above another structure of this formula, a measured one (COD 1534796) in space group Pnma."]}, "run_times": {"this_property": ["Our DFT code, r²SCAN single point with Bader charges (3 atoms, 3,328 k-points): 16 s on 4 vCPUs (Intel Xeon)."]}}